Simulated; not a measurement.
{"formula": "Ca2Ge7O16", "space_group": "P-4b2", "property": "point defect", "of": {"defect": "O vacancy", "site": ["O", "8i", 0.001, 0.3833, 0.2519]}, "method": {"name": "HSE06 supercell at one k-point, with the atoms relaxed from where r²SCAN left them after a search in PBEsol, and corrected for its size, with r²SCAN's changes of energy in a larger supercell of 200 atoms", "program": "VASP 6.6.1, with our DFT code for the band gap and the permittivities, and pydefect 0.10.1 for the correction", "known_error": "Seven anion vacancies' levels were 0.5 eV from measured ones on average; those tests had no larger supercell and no relaxation in the hybrid."}, "notes": ["An element's sites are numbered in the order in which the structure lists them.", "The remaining notes are on the crystal's structure and ground state.", "The gap in r²SCAN is typically 20 to 30% too narrow, by our tests."], "caution": "Some of these results are doubtful; see the notes after them.", "values": {"host_band_gap_eV": 5.1, "stable_charges": [2, 0], "further_charges_may_be_stable": true, "transition_levels": [{"charges": "+2/0", "above_valence_band_eV": 2.91, "below_conduction_band_eV": 2.19}]}, "structure": {"cell": {"a": 11.372, "c": 4.651}, "sites": [["Ca", "4g", 0.1648, 0.6648, 0], ["Ge", "2d", 0, 0.5, 0.5], ["Ge", "4g", 0.3664, 0.8664, 0], ["Ge", "8i", 0.0666, 0.1875, 0.4904], ["O", "8i", 0.001, 0.3833, 0.2519], ["O", "8i", 0.0279, 0.2806, 0.7759], ["O", "8i", 0.0678, 0.8598, 0.3387], ["O", "8i", 0.1698, 0.2343, 0.2311]], "relaxed_in": "r²SCAN", "starting_structure": "a measured one from the Crystallography Open Database"}, "ground_state": {"method": "r²SCAN", "program": "our DFT code", "energy_above_hull_meV_per_atom": 2, "magnetic_order": "none"}, "notes_on_the_results": {"notes": ["Charges from +2 to 0 were calculated, in a supercell of 100 atoms whose images lie 9.3 Å apart. There, at one mean-value k-point, away from Γ, VASP relaxed 28 defect structures with PBEsol, and then, with r²SCAN, the best at each charge that the defect held. A relaxation stops, often at its first step in the second functional, once it is predicted to gain under 4 meV more in the first or 8 meV in the second, and that gain is counted. One that runs out of steps may have up to 50 meV left. The size correction (after Kumagai and Oba) uses a static permittivity of 9.4 to 9.6 by axis. Each of three sites of O had its own search through the charges. The numbers here are for the site O1, on which the defect costs least in r²SCAN, to within 0.1 eV, in mid-gap. Of the four sites that O has, only three were calculated.", "VASP then relaxed the perfect cell and three of the defect's structures in HSE06, on the same lattice. The perfect cell's atoms moved by up to 0.02 Å, which gained 0.05 eV, and the defect's structures were given the same moves beforehand. The valence-band top is the perfect cell's highest level, moved by r²SCAN's step from its k-point to the true top. The gap of 5.10 eV is HSE06's by our DFT code on r²SCAN's structure, plus the 0.05 eV by which relaxing widened it at the cell's k-point.", "With r²SCAN, VASP also relaxed the states that are stable or nearly so in a larger supercell, of 200 atoms whose images lie 14.7 Å apart, and corrected them likewise. That changed their energies by +0.06 eV at +2, +0.01 eV at +1 and +0.03 eV at 0. HSE06 wasn't run in that cell, and its energies at those charges are given the same changes.", "As the Fermi level rises through the gap, the defect's charge goes from +2 to 0. (+2/0) lies 2.91 eV above the valence-band top and 2.19 eV below the conduction-band bottom. It takes more than one electron at once (negative U), and there the charge +1 lies 0.42 eV higher.", "Counting from the valence-band top, the study from r²SCAN's energies, in HSE06's gap of 5.05 eV on r²SCAN's structure, has (+2/0) at 2.79 eV.", "At a charge of +2, its 2 nearest Ge (at first 1.76 to 1.92 Å away) move by 0.3 to 0.7 Å outwards. At a charge of 0, its 2 nearest Ge (at first 1.76 to 1.92 Å away) move by up to 0.1 Å outwards and 0.3 Å inwards.", "The defect's own relaxation in HSE06 gained 0.02 eV at +2, 0.01 eV at +1 and 0.02 eV at 0.", "The following capture's numbers are only for information, and aren't settled, since one of its two states isn't counted as stable. At a charge of +1 the defect can capture an electron from the conduction-band bottom, which frees 2.61 eV. The atoms then move, by 4.6 amu^½ Å in mass-weighted distance, and give 1.53 eV to phonons, so the emission peaks at 1.08 eV. Of that relaxation, 0.34 eV is the correction for the cell's size, mostly for the ions' polarisation beyond it. The motion and its forces are only those within the cell. By the forces that set off that motion, the phonons' mean energy is 56 meV, and so the Huang–Rhys factor is 27. That makes the band 0.69 eV wide at half its height in the cold, and 0.78 eV at 300 K. The two states' parabolas cross 0.19 eV up, which is the classical barrier to capture without light. Any error in HSE06's gap passes into these energies. This capture is at the level (+1/0), 2.50 eV above the valence-band top and 2.61 eV below the conduction-band bottom. That isn't among the levels above, since the state at a charge of +1 misses being stable by 0.42 eV where it comes nearest. In that state, with one unpaired electron and 63% of the atoms' spin on one Ge and one O, its 2 nearest Ge (at first 1.76 to 1.92 Å away) move by up to 0.3 Å outwards and 0.1 Å inwards.", "No run was made at a negative charge, since the search stops where PBEsol shows no level of the defect's own for more electrons, so such a state isn't ruled out.", "The levels on the other sites are only for information, and are from r²SCAN's energies in the first supercell, counted from HSE06's valence-band top. On O3 it costs 0.27 eV more in mid-gap, and has (+2/0) at 2.58 eV; (0/−1) at 4.53 eV; (−1/−2) at 4.68 eV. On O2 it costs 0.53 eV more in mid-gap, and has (+2/0) at 2.52 eV. Another site is within 0.1 eV of the cheapest somewhere in the gap, and its acceptor level may differ from the reported site's by over 0.25 eV, so the real crystal may have both sites' levels.", "HSE06 often makes so wide a gap too narrow, by a few tenths of an eV or, in the widest, by over 2 eV, so levels may lie further from one edge or both than is given, and one just inside the true gap may be missed."]}, "run_times": {"this_property": ["Our DFT code, r²SCAN single point (50 atoms, 16 k-points): 20 s on 4 vCPUs (AMD EPYC).", "Our DFT code, HSE06 single point with band energies (50 atoms, 8 k-points, bands at 3 k-points): 2.9 min on 16 vCPUs (AMD EPYC).", "Our DFT code, r²SCAN single point with band energies (50 atoms, 32 k-points, bands at 4 k-points): 15 s on 16 vCPUs (AMD EPYC).", "Our DFT code, r²SCAN DFPT Γ-point phonons, permittivity and Born charges with their ground state (50 atoms, 16 k-points, further k-points of its own for the field's response): 3.5 min on 16 vCPUs (AMD EPYC).", "pydefect, finite-size charge corrections, 31 runs: 2 to 4 s each on 4 vCPUs, summing to 97 s.", "Its runs, timed or not, include those on the perfect crystal, and the semilocal search for the defect's structures."]}}